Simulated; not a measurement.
{"molecule": "CHCl2I", "what": "The cross section and rate for the ionisation of dichloroiodomethane by electrons, with its polarisability, in the gas", "formula": "CHCl2I", "about": "Each species is calculated as one molecule in vacuum, in its lowest form found. Molecules are chosen to fill series, and some have never been made.", "series": ["The ions of CCl2IX, in the gas", "The ions of CHIX2, in the gas", "The ions of CHCl2X, in the gas", "The ions of CHClₙI, in the gas"], "method": {"structure": "The lowest form found of the neutral, a singlet, from starts that the learned potential OrbMol-v2 proposed. It was relaxed in ωB97X-D3(BJ), in PySCF.", "cross_section": "The binary-encounter-Bethe (BEB) model of Kim and Rudd (Phys. Rev. A 50, 3954), a formula with no fitted constant, on the binding and kinetic energies of Hartree–Fock orbitals from PySCF 2.15.1. Those are in def2-TZVP. The level with the largest share (92%) of the orbital that ωB97X-D3(BJ)'s ion lacks is moved to ωB97M-V's vertical ionisation energy, as is any that lies above that, and the others keep Hartree–Fock's energies, which are often too deep. The rates depend strongly on those levels, so they're rougher than the peak. It's the total over all the ions that a collision gives, but leaves out excitation followed by autoionisation. Orbitals of like energies are listed together. Atoms beyond Ne have that basis uncontracted, and SBKJC core potentials, after Huo and Kim (Chem. Phys. Lett. 319, 576). Ionisation from those cores is left out.", "on_G₀W₀'s_levels": "The same sum, on ωB97X-D3(BJ)'s orbitals in that basis, with their binding energies from PySCF's G₀W₀ (density-fitted, by analytic continuation), and with no level moved. Each estimates a band of the photoelectron spectrum, without spin–orbit coupling, though beyond about 20 eV a real band often breaks up into satellites. Levels that DFT puts deeper than 40 eV only keep DFT's energies, and are marked so. A level's make-up is Löwdin's, in the free atoms' orbitals.", "dipole_and_polarisability": "ωB97M-V without its VV10 term, in PySCF, with all electrons in x2c-TZVPPall and diffuse functions. The polarisability is the electronic part alone, from the dipole in small static fields."}, "checks_against_measurements": ["On 13 measured peak cross sections of main-group molecules (etchants, CO2 and halides of Si, Ga, Ge and Sn), BEB on Hartree–Fock's levels is off by a mean of 1.54 Å² (20.6%), and it misses the limits that were set beforehand (20% in values, 50% in their differences, and 85% of those with the right sign). Its mean signed error is -9.8%, and its largest is 3.71 Å². Its differences between related molecules are 38% off, and 10 of the 11 that are clearly not zero have the right sign. On those 13, BEB on G₀W₀'s levels is off by 22.7%, and misses the limits too. On 7 more (alcohols, oxides of nitrogen and C2H2), which are too few to judge, the two are off by 12.5% and 20.6%, or 16.1% and 19.5% with a rough value for SiMe4.", "The rates, and the cross sections away from the peak, aren't checked.", "On 240 measured photoelectron bands up to 20 eV, of 50 small closed-shell molecules with no metal (matched in order), G₀W₀ is off by a mean of 0.24 eV (1.6%) and at most 1.0 eV, which passes the limit of 3% that was set beforehand. On 58 measured first bands of closed shells, many with heavy atoms, G₀W₀ is off by a mean of 0.15 eV (1.3%) and at most 0.5 eV, which passes the limit of 3% that was set beforehand. Radicals' aren't checked.", "On 16 measured polarisabilities (of hydrides, halides, three metallocenes and OsO4), ωB97M-V is off by a mean of 0.31 Å³ (3.6%), which passes the limit of 6% that was set beforehand, as do its trends. It had no case like this one, so this counts as unchecked."], "vertical_ionisation_energy_eV": {"ωB97M-V": 9.8, "PBE0-D3(BJ)": 9.68, "r²SCAN-D4": 9.56, "B2GP-PLYP-D3(BJ)": 9.79, "CCSD(T)": 9.85}, "Hartree–Fock_orbitals_[binding_eV,kinetic_eV,electrons]": [[10.4, 15.4, 2, "moved to the ionisation energy"], [10.5, 14.4, 2], [11.8, 25.0, 2], [12.5, 25.6, 2], [13.2, 24.1, 4], [15.9, 21.4, 2], [16.7, 26.6, 2], [18.1, 25.3, 2], [22.8, 24.3, 2], [26.0, 17.5, 2], [30.3, 16.1, 2], [33.1, 20.0, 2], [310.5, 436.3, 2]], "BEB_cross_section_Å²": {"10 eV": 0.0401, "12 eV": 0.723, "15 eV": 2.56, "20 eV": 5.7, "30 eV": 9.77, "50 eV": 12.8, "70 eV": 13.1, "100 eV": 12.4, "200 eV": 9.44, "500 eV": 5.35, "1000 eV": 3.19}, "its_peak": {"eV": 66, "Å²": 13.1}, "BEB_rate_coefficient_for_Maxwellian_electrons_m³_per_s": {"kT = 2 eV": {"value": 4.1e-16, "with_the_methods'_highest_and_lowest_ionisation_energies": [4e-16, 4.4e-16]}, "kT = 3 eV": {"value": 3.3e-15, "with_the_methods'_highest_and_lowest_ionisation_energies": [3.2e-15, 3.4e-15]}, "kT = 5 eV": {"value": 2e-14, "with_the_methods'_highest_and_lowest_ionisation_energies": [2e-14, 2.1e-14]}, "kT = 10 eV": {"value": 1e-13, "with_the_methods'_highest_and_lowest_ionisation_energies": [1e-13, 1e-13]}}, "on_G₀W₀'s_levels": {"G₀W₀_levels_[binding_eV,kinetic_eV,electrons,make-up]": [[10.2, 15.6, 4, "90% I 5p"], [11.3, 25.3, 2, "67% Cl 3p, 20% I 5p"], [11.8, 25.4, 2, "95% Cl 3p"], [12.5, 23.8, 4, "90% Cl 3p"], [15.0, 22.0, 2, "36% Cl 3p, 29% C 2p"], [15.7, 27.1, 2, "60% Cl 3p, 26% C 2p"], [16.7, 25.6, 2, "42% C 2p, 34% Cl 3p"], [20.5, 26.9, 2, "25% I 5s"], [22.8, 15.6, 2, "56% I 5s"], [25.7, 16.4, 2, "80% Cl 3s"], [28.2, 20.7, 2, "52% Cl 3s, 29% C 2s"], [284.2, 435.9, 2, "100% C 1s", "DFT's"]], "BEB_cross_section_Å²": {"12 eV": 0.772, "15 eV": 2.9, "20 eV": 6.38, "30 eV": 10.9, "50 eV": 14.0, "70 eV": 14.3, "100 eV": 13.5, "200 eV": 10.2, "500 eV": 5.74, "1000 eV": 3.42}, "its_peak": {"eV": 64, "Å²": 14.4}, "BEB_rate_coefficient_for_Maxwellian_electrons_m³_per_s": {"kT = 2 eV": 4.5e-16, "kT = 3 eV": 3.7e-15, "kT = 5 eV": 2.3e-14, "kT = 10 eV": 1.1e-13}, "agreement": "Its first level, at 10.10 eV, is 1% above ωB97M-V's vertical ionisation energy without its spin–orbit shift. Its peak is 9% above that on Hartree–Fock's levels, and its rate at kT = 3 eV is 12% above theirs."}, "in_ωB97M-V": {"dipole_moment_D": 0.94, "mean_polarisability_Å³": 11.4}, "atoms_in_ωB97X-D3(BJ)_Å": "C 0.000 0.000 0.000; H 0.799 -0.583 -0.440; Cl 0.526 1.673 0.080; Cl -0.324 -0.644 1.601; I -1.687 -0.213 -1.269", "run_times": ["ωB97X-D3(BJ) relaxations of a neutral species, with its vibrations, and its single points in four functionals and with spin–orbit coupling, and its ions at that structure, its Hartree–Fock orbitals and its dipole in small fields, in PySCF (5 atoms): 294 s on 4 vCPUs (AMD EPYC).", "ωB97X-D3(BJ) single points of a neutral and its cation, with the neutral's Hartree–Fock orbitals and G0W0 levels, in PySCF (5 atoms): 37 s on 4 vCPUs (AMD EPYC)."]}